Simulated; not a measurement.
{"formula": "CdSnAsP", "space_group": "Cc", "property": "electronic permittivity and Born charges", "method": {"name": "HSE06 perturbation theory, with the ions held, on the structure from r²SCAN+rVV10", "program": "dft", "known_error": "In our tests of HSE06 on 19 crystals without moments, the electronic permittivity was typically 2% from the measured one, and at worst 35% too low."}, "notes": ["The structure's stability wasn't tested in HSE06.", "The values leave out spin–orbit coupling."], "caution": "Some of these results are doubtful; see the notes after them.", "values": {"electronic_permittivity": null, "refractive_index": null, "principal_refractive_indices": null, "birefringence": null, "reflectance_below_the_gap": null, "electronic_polarisability_Å3_per_formula_unit": null, "electronic_permittivity_tensor": null, "born_charges_e": null}, "structure": {"cell": {"a": 8.501, "b": 8.502, "c": 7.228, "beta": 125.65}, "sites": [["Cd", "4a", 0, 0.1354, 0], ["Sn", "4a", 0.0113, 0.3777, 0.5008], ["As", "4a", 0.1341, 0.1243, 0.7497], ["P", "4a", 0.1296, 0.3808, 0.2514]], "relaxed_in": "r²SCAN+rVV10", "starting_structure": "a calculated one from the Open Quantum Materials Database"}, "ground_state": {"method": "r²SCAN+rVV10", "program": "dft", "energy_above_hull_meV_per_atom": 2, "magnetic_order": "none"}, "notes_on_the_results": {"notes": ["The numbers that follow are only as calculated, and are too unsure to count as results. The response to a field didn't converge with the k-points of our usual mesh, and no finer one was run.", "Electronic permittivity ε∞, with the ions held: 9.97 along b, and from 9.96 to 10.37 in the plane of a and c, with a mean of 10.10. Well below the gap and above the vibrations, the mean gives a refractive index of 3.178, and the birefringence is 0.063.", "Born charges in e, as means over directions: Cd +2.15, Sn +2.51, As −2.09, P −2.57.", "Where the gap without exact exchange is narrow or closed, as it is here, HSE06's electronic permittivity can be far off.", "The remaining notes are on the crystal's structure and ground state.", "In r²SCAN+rVV10, a gap as narrow as this crystal's is often half the real one, or less."]}, "run_times": {"this_property": ["HSE06 single point (8 atoms, 36 k-points): 28 s on 16 vCPUs (AMD EPYC).", "HSE06 DFPT permittivity and Born charges with their ground state (8 atoms, 36 k-points): 19 min on 16 vCPUs (AMD EPYC).", "Together these used 5.1 vCPU-hours."]}}